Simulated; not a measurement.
{"material": "amorphous Al₂O₃", "defect": "Li in place of Al", "method": "These results are calculated by density functional theory, in the hybrid HSE06 unless a key names another functional. The film is modelled by 6 periodic cells, with no surface, which were chosen from 8 for a low energy and a wide gap. First the learned potential PET-MAD-S 1.6 quenched them from the melt at about 60 K/ps, with springs to keep hot anions from pairing. r²SCAN then aged each by keeping whichever of over 100 local disturbances lowered it, and r²SCAN+rVV10 relaxed it to zero stress. Plain r²SCAN then relaxed its atoms once more. Each site is a random Al atom of a cell. The film only relaxes about the defect, and isn't melted or annealed with it, so an impurity that was there during growth may be bonded otherwise. Our plane-wave PAW DFT code relaxed each charge at fixed volume and spin, first in r²SCAN (500 eV) from distorted starts and from the neighbouring charges' structures, and then in HSE06 (450 eV) from the best of those, at the k-point (¼, ¼, ¼), with Γ too for the band edges. Spin–orbit coupling and zero-point motion are left out. Charged cells have Kumagai and Oba's correction, and vertical levels that of Gake et al., both in our own code, with the film's dielectric constants from perturbation theory in r²SCAN, at Γ in one to three of its cells.", "known_error": "In our tests, mostly on vacancies, H and main-group guests in oxides and nitrides, a site's thermodynamic level in HSE06 moved by 0.05 eV in VASP at the same structures (root mean square), by 0.2 in a cell four times as large, and by 0.2 with 60% more starts, which moved a mean of six sites by 0.1. Most hardly moved, and a few by 1 eV or more. Those starts moved HSE06's vertical levels by 0.4 eV, and formation energies in both HSE06 and r²SCAN by 0.2, apart from two sites in Si₃N₄. Where we compared them, HSE06's gaps of such cells lay from about 1.5 eV under measured ones (SiO₂ and AlN) to about 1 over (Nb₂O₅), so whether a level near an edge is in a real film's gap isn't settled.", "check_against_measurements": "In HSE06, eleven vertical levels in amorphous oxides were 0.9 eV from measured absorption, photoemission and detrapping energies (root mean square), which misses our bar of 0.6, though an absorption also has the attraction that these leave out. The error in a change was 1.2 eV, against 2.1 for predicting none. HSE06's thermodynamic levels in two silicate glasses failed against redox potentials in melts: under 80% of pairs were in order, and changes were worse than predicting none. A melt compensates each charge and these cells don't, and the errors follow the defect's charge, by about 1 eV for each unit.", "definitions": "A level is the Fermi level at which two relaxed charges are equal in energy, whatever barrier lies between them. A vertical level keeps the atoms of its first charge, and has no attraction between electron and hole. Each method's edges are its own highest filled and lowest empty levels of the same cell with nothing added. They can be tail states, and they and the film's own traps can lie on the miscoordinated atoms that a fast quench leaves. U is the level at which a charge gains an electron less that at which it loses one. It is given only at sites where every carrier is on or beside the defect, and the spin on the Li changes in both steps with no bond between anions made or broken, so its mean needn't be the difference of the mean levels. A carrier counts as spread if under about half of it lies in a sphere of 15 atoms' volume. So small a cell can't hold a shallow, hydrogen-like state. A state with no unpaired electron is spin-restricted. Each method has its own state of each charge, which is the lowest that it found, except that one with a spread carrier has to be 0.7 eV lower to count, and one with a carrier trapped elsewhere 0.5 eV. Charges that weren't tried can be lower, as the film itself can trap further carriers. A bond is any contact within 0.45 Å of the covalent radii's sum that no third atom bridges at over 80°. Formation energies have the Fermi level at the method's own valence edge, and exchange atoms with bcc Li and fcc Al. They leave out what the glass itself gained, where undoing the defect shows a gain. If the Li held all the change, its formal valence would be the charge plus 3. An atom's spin or share is that in its Voronoi cell.", "charges_tried": ["0", "−1", "−2"], "site": "1 of 6", "place_angstrom": [5.94, 10.16, 3.1], "bonds_of_the_Al_that_was_there_in_r2scan": "O at 1.71, O at 1.73, O at 1.75, O at 1.78 Å", "the_host_cells_atoms_by_number_of_bonds_in_r2scan": {"Al": {"4": 16, "5": 25, "6": 3}, "O": {"3": 57, "4": 9}}, "structure_before_relaxing_made_from_the_r2scan_host": {"lattice_angstrom": [[10.449, 0.259, -0.019], [0.262, 10.756, 0.165], [-0.018, 0.166, 10.526]], "positions_angstrom": {"Al1": [6.58, 10.98, 6.12], "Al2": [1.52, 3.31, 2.31], "Al3": [10.37, 10.93, 10.51], "Al4": [8.77, 9.14, 6.63], "Al5": [0.96, 8.06, 4.69], "Al6": [7.98, 6.15, 5.68], "Al7": [7.41, 5.79, 0.95], "Al8": [1.61, 1.05, 4.25], "Al9": [8.69, 9.91, 3.99], "Al10": [6.87, 8.11, 9.58], "Al11": [3.22, 6.97, 6.41], "Al12": [0.59, 3.12, 9.96], "Al13": [7.49, 10.69, 8.89], "Al14": [1.97, 8.17, 0.34], "Al15": [7.81, 3.78, 6.49], "Al16": [9.69, 1.61, 2.25], "Al17": [3.84, 7.44, 8.91], "Al18": [6.01, 8.2, 6.85], "Al19": [8.77, 5.45, 8.91], "Al20": [4.64, 2.1, 4.0], "Al21": [2.36, 0.94, 8.54], "Al22": [9.95, 7.95, 9.27], "Al23": [9.3, 7.01, 3.03], "Al24": [0.28, 5.63, 0.72], "Al25": [6.92, 1.86, 1.5], "Al26": [3.53, 3.02, 10.41], "Al27": [8.29, 2.46, 8.82], "Al28": [2.07, 0.73, 1.0], "Al29": [0.48, 2.52, 6.94], "Al30": [1.43, 8.69, 7.69], "Al31": [2.34, 6.33, 3.1], "Al32": [4.79, 7.46, 1.51], "Al33": [3.37, 9.71, 3.6], "Al34": [5.03, 2.28, 7.23], "Al35": [3.55, 10.23, 6.75], "Al36": [7.92, 4.07, 3.42], "Al37": [2.69, 4.0, 5.0], "Al38": [4.94, 5.2, 5.42], "Al39": [5.03, 4.35, 2.28], "Al40": [3.0, 4.25, 7.91], "Al41": [9.11, 1.53, 5.36], "Al42": [6.05, 3.78, 9.64], "Al43": [8.3, 9.64, 1.15], "O44": [1.94, 4.58, 3.37], "O45": [7.37, 9.26, 7.85], "O46": [2.87, 2.28, 4.47], "O47": [5.61, 1.81, 5.51], "O48": [8.24, 3.07, 4.85], "O49": [7.26, 5.09, 9.97], "O50": [0.45, 1.38, 5.6], "O51": [5.01, 6.96, 5.99], "O52": [10.07, 8.86, 7.75], "O53": [2.48, 8.13, 3.67], "O54": [6.75, 4.95, 2.36], "O55": [8.8, 0.74, 9.12], "O56": [8.7, 5.3, 7.07], "O57": [3.09, 5.77, 5.11], "O58": [8.58, 5.74, 4.06], "O59": [0.42, 1.44, 0.49], "O60": [3.13, 1.2, 10.1], "O61": [4.38, 0.35, 3.52], "O62": [6.9, 3.4, 7.97], "O63": [2.2, 10.81, 2.81], "O64": [1.96, 10.34, 7.85], "O65": [0.55, 2.14, 3.14], "O66": [9.4, 3.76, 9.33], "O67": [7.03, 10.84, 1.94], "O68": [7.63, 7.79, 6.01], "O69": [8.44, 10.92, 6.26], "O70": [6.68, 4.94, 5.61], "O71": [0.93, 1.95, 8.52], "O72": [2.21, 3.86, 9.5], "O73": [0.57, 3.97, 1.0], "O74": [9.1, 6.2, 1.45], "O75": [1.55, 7.63, 6.25], "O76": [3.39, 8.48, 7.52], "O77": [3.28, 6.01, 8.01], "O78": [5.64, 2.51, 2.51], "O79": [9.16, 0.23, 1.28], "O80": [1.66, 3.81, 6.61], "O81": [7.11, 9.7, 10.31], "O82": [8.29, 7.22, 9.16], "O83": [4.59, 4.06, 4.02], "O84": [6.38, 7.2, 0.72], "O85": [4.09, 6.06, 2.31], "O86": [1.51, 6.75, 1.33], "O87": [4.86, 3.98, 0.5], "O88": [5.26, 9.76, 6.36], "O89": [4.51, 3.19, 8.81], "O90": [9.11, 2.58, 7.05], "O91": [0.46, 6.75, 3.66], "O92": [5.56, 7.6, 8.55], "O93": [9.7, 9.16, 10.57], "O94": [8.35, 2.8, 2.16], "O95": [4.81, 8.87, 2.59], "O96": [3.57, 1.15, 7.28], "O97": [8.56, 8.64, 2.68], "O98": [4.19, 3.9, 6.51], "O99": [6.98, 2.36, 10.28], "O100": [3.71, 7.99, 10.61], "O101": [1.62, 10.07, 10.91], "O102": [6.21, 0.95, 7.76], "O103": [2.65, 10.26, 5.2], "O104": [9.19, 0.72, 3.74], "O105": [2.79, 2.45, 1.48], "O106": [7.01, 10.05, 4.48], "O107": [9.82, 9.03, 5.05], "O108": [10.35, 6.18, 9.54], "O109": [1.44, 7.9, 9.27], "Li110": [5.94, 10.16, 3.1]}}, "gap_in_hse06_ev": 5.67, "gap_in_r2scan_ev": 4.57, "levels": [{"charges": "0/−1", "above_valence_edge_in_hse06_ev": 2.29, "below_conduction_edge_in_hse06_ev": 3.38, "above_valence_edge_in_r2scan_ev": 1.25, "notes_on_hse06": ["Here the spin changes on the atoms beside the Li, and hardly on the Li itself."]}, {"charges": "−1/−2", "above_valence_edge_in_hse06_ev": 2.43, "below_conduction_edge_in_hse06_ev": 3.24, "above_valence_edge_in_r2scan_ev": 1.67, "notes_on_hse06": ["Here the spin changes on the atoms beside the Li, and hardly on the Li itself."]}], "vertical_levels": [{"from_charge": "−1", "to_charge": "−2", "above_valence_edge_in_hse06_ev": 4.16, "below_conduction_edge_in_hse06_ev": 1.51}, {"from_charge": "−2", "to_charge": "−1", "above_valence_edge_in_hse06_ev": 1.01, "below_conduction_edge_in_hse06_ev": 4.66}], "states_in_hse06": [{"charge": "0", "unpaired_electrons": 0, "carriers": "on or beside the defect", "lowest_of_the_charges_tried_at_fermi_levels": "below 2.29 eV", "formation_energy_in_r2scan_ev": 6.23, "bonds_of_the_added_Li": "O at 1.81, O at 1.83, O at 1.89 Å", "new_bonds_between_anions": ["O61–O106 at 1.46 Å"], "other_minima": [{"uncorrected_energy_over_this_in_hse06_ev": 0.49, "unpaired_electrons": 2, "carriers": "some trapped elsewhere in the film"}], "unpaired_electrons_tried_in_either_method": [0, 2], "starts": {"HSE06": 4, "r²SCAN": 20}, "largest_force_ev_per_angstrom": 0.007, "relaxed_positions_of_atoms_that_moved_over_0.15_angstrom": {"Al1": [6.54, 11.06, 6.34], "Al5": [0.76, 8.03, 4.66], "Al8": [1.77, 1.0, 4.23], "Al9": [8.28, 10.13, 3.71], "Al20": [4.86, 2.12, 4.12], "Al33": [3.4, 9.47, 3.57], "O46": [3.06, 2.2, 4.46], "O47": [5.71, 1.94, 5.68], "O53": [2.33, 8.07, 3.7], "O61": [5.11, 0.19, 3.78], "O63": [2.61, 10.85, 2.8], "O65": [0.68, 1.99, 3.08], "O67": [7.38, 10.89, 2.11], "O79": [9.44, 0.08, 1.41], "O88": [5.27, 9.79, 6.52], "O95": [4.57, 8.8, 2.43], "O97": [8.39, 8.62, 2.65], "O100": [3.66, 7.86, 10.53], "O102": [6.22, 0.97, 7.91], "O103": [2.84, 10.24, 5.14], "O106": [6.63, 10.51, 4.54], "O107": [9.62, 9.06, 4.9], "Li110": [5.68, 10.21, 2.23]}}, {"charge": "−1", "unpaired_electrons": 1, "carriers": "on or beside the defect", "lowest_of_the_charges_tried_at_fermi_levels": "above 2.29 eV and below 2.43 eV", "formation_energy_in_r2scan_ev": 7.48, "correction_included_in_hse06_ev": 0.33, "bonds_of_the_added_Li": "O at 1.89, O at 1.90, O at 1.91, O at 1.91 Å", "atoms_with_most_spin": [{"atom": "O61", "spin": 0.87, "from_the_added_atom_angstrom": 1.9, "bonds": "Li at 1.89, Al at 1.89, Al at 1.98 Å"}], "unpaired_electrons_tried_in_either_method": [1], "starts": {"HSE06": 3, "r²SCAN": 11}, "largest_force_ev_per_angstrom": 0.041, "relaxed_positions_of_atoms_that_moved_over_0.15_angstrom": {"Al4": [8.7, 9.21, 6.45], "Al9": [8.55, 10.01, 3.78], "O67": [7.31, 10.8, 2.22], "O69": [8.52, 11.06, 6.5], "O79": [9.36, 0.11, 1.4], "O95": [4.61, 8.85, 2.49], "O106": [7.16, 9.94, 4.82], "O107": [9.76, 9.09, 4.91], "Li110": [6.04, 9.84, 3.27]}}, {"charge": "−2", "unpaired_electrons": 0, "lowest_of_the_charges_tried_at_fermi_levels": "above 2.43 eV", "formation_energy_in_r2scan_ev": 9.15, "correction_included_in_hse06_ev": 1.1, "bonds_of_the_added_Li": "O at 1.78, O at 1.90, O at 1.92, O at 2.03 Å", "unpaired_electrons_tried_in_either_method": [0], "starts": {"HSE06": 2, "r²SCAN": 8}, "largest_force_ev_per_angstrom": 0.01, "relaxed_positions_of_atoms_that_moved_over_0.15_angstrom": {"Al4": [8.69, 9.22, 6.43], "Al9": [8.53, 10.01, 3.78], "Al20": [4.66, 1.93, 4.03], "O61": [4.41, 0.26, 3.66], "O67": [7.34, 10.81, 2.23], "O69": [8.49, 11.08, 6.53], "O79": [9.37, 0.12, 1.4], "O95": [4.6, 8.85, 2.43], "O106": [7.17, 9.92, 4.84], "O107": [9.77, 9.12, 4.9], "Li110": [5.97, 9.96, 3.21]}}]}